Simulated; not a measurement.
{"formula": "Mn2AsP", "space_group": "P-6m2", "property": "magnetic moments under pressure", "method": {"name": "r²SCAN, from cells of slightly less and more volume with the shape and atoms relaxed, at 0 K", "program": "dft", "known_error": "In our tests of r²SCAN on three strongly magnetic metals, the net moment's fall with pressure was within 12% of the measured one in two of them, but three times too small in YFe₂, and in 29 crystals whose d ln m/d ln V was 1 or more, another meta-GGA found no magnetic order in half, and typically differed by a factor of two in the rest."}, "notes": ["r²SCAN can give V, Cr or Mn moments that are too large, or that the real metal lacks, and may then make it far too soft. In one test, on ten metals in which a third or more of the atoms were of those elements and had at least 1 μB, three bulk moduli were 24 to 43% below the measured ones, and the rest within 18%.", "The remaining notes are on the crystal's structure and ground state.", "r²SCAN can give a metal moments that are too large, or that the real one lacks, and can choose the wrong order.", "r²SCAN's large moments on Mn made several metals' volumes over 5% too large in our tests."], "caution": "The crystal's structure or ground state is in some doubt; see the notes after the results.", "values": {"log_moment_slope_with_log_volume": 0.97, "hydrostatic_bulk_modulus_GPa": 73.0}, "structure": {"cell": {"a": 3.563, "c": 5.678}, "sites": [["Mn", "2g", 0, 0, 0.2636], ["As", "1c", "1/3", "2/3", 0], ["P", "1f", "2/3", "1/3", 0.5]], "relaxed_in": "r²SCAN", "starting_structure": "a calculated one from the Open Quantum Materials Database"}, "ground_state": {"method": "r²SCAN", "program": "dft", "energy_above_hull_meV_per_atom": 18, "magnetic_order": "antiferromagnetic"}, "notes_on_the_results": {"notes": ["With 2% less and more volume (steps of 0.02 in ln V), and the shape and atoms relaxed, in the same magnetic order, the pressure changes by +1.51 and −1.41 GPa, which is a bulk modulus of 73.0 GPa. Each 1% of volume changes a by 0.38% and c by 0.24%.", "The integral of the spin density's size, which is 1.89 μB per atom, changes by −1.98% when squeezed and by +1.91% when stretched, so d ln m/d ln V is 0.97.", "The remaining notes are on the crystal's structure and ground state.", "The crystal's relaxation began in space group Pmn2_1 with 8 atoms in the primitive cell, and ended within 0.03 Å of the higher symmetry of space group P-6m2.", "Against the structure on which the magnetic orders were first compared, the lowest one's relaxation strains the crystal by up to 2.2%."]}, "run_times": {"this_property": ["r²SCAN relaxation in a fixed cell, 8 runs (16 atoms, 360 k-points, spin-polarised): from 22 s (2 steps) to 94 s (3 steps) on 16 vCPUs, summing to 7.3 min."]}}